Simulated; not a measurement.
{"formula": "ZrNbTe4", "space_group": "C2/m", "property": "relaxed structure and formation energy", "method": {"name": "r²SCAN+rVV10", "program": "dft", "known_error": "On layered crystals in our tests, it missed measured formation enthalpies by 0.08 eV per atom and volumes by 1.9% on average. Its competing phases and elements may have used any of our builds. Put on one zero, their energies agreed within 0.13 meV per atom in nine of ten, but about one magnetic run in fifty ended in another state."}, "notes": ["A learned potential took the relaxation's first steps, and DFT finished it. No distortion of lower symmetry was looked for, except any that an order of spins or orbitals brings, so the crystal may be unstable against one.", "The values with spin–orbit coupling rest on a further run, with no atom moved. All the others leave it out.", "The hull is built from a list of measured and predicted phases of these elements, in the same method. Most of those were relaxed by a learned potential and then loosely by DFT, which in a few left the potential's cell as it was.", "In our tests the cohesive energies of 22 transition metals missed by 0.4 eV per atom on average, and a compound carries its elements' errors in proportion.", "The states at the Fermi level are averaged over about 0.1 eV.", "A label such as Te1 counts that element's sites, in the structure's order.", "The formation energy is relative to ω-Zr (lower in r²SCAN+rVV10 than its usual form), bcc Nb and trigonal Te.", "Our list of phases has no other structure of this formula, so none was compared."], "structure": {"cell": {"a": 15.107, "b": 3.826, "c": 6.633, "beta": 115.82}, "sites": [["Zr", "2a", 0, 0, 0], ["Nb", "2d", 0, 0.5, 0.5], ["Te", "4i", 0.1315, 0, 0.791], ["Te", "4i", 0.3665, 0, 0.6943]], "relaxed_in": "r²SCAN+rVV10", "before_relaxation": {"source": "a calculated one, made by putting other elements into a structure from the Materials Project or the Crystallography Open Database and relaxing it with the learned potential PET-OMat", "space_group": "C2/m", "cell": {"a": 15.942, "b": 3.794, "c": 6.61, "beta": 114.36}, "sites": [["Zr", "2a", 0, 0, 0], ["Nb", "2d", 0, 0.5, 0.5], ["Te", "4i", 0.1256, 0, 0.7854], ["Te", "4i", 0.3724, 0, 0.6999]]}}, "values": {"formation_energy_eV_per_atom": -0.755, "energy_above_hull_meV_per_atom": 47, "cohesive_energy_eV_per_atom": 4.55, "band_gap_eV": 0.0, "states_at_fermi_level_per_eV_per_atom": 0.54, "unenhanced_sommerfeld_coefficient_mJ_per_K2_per_mol_of_atoms": 1.26, "density_g_per_cm3": 6.68, "volume_Å3_per_atom": 28.76, "magnetic_order": "none", "formation_energy_with_spin_orbit_eV_per_atom": -0.751, "band_gap_with_spin_orbit_eV": 0.0, "states_at_fermi_level_with_spin_orbit_per_eV_per_atom": 0.55, "dimensions_of_bonding": 2, "is_polar": false, "nearest_neighbours_Å": {"Nb–Te": 2.83, "Zr–Te": 2.88}, "neighbours": {"Zr": "6 Te at 2.88 Å [ZrTe₆ octahedron, angles 83 to 97°]", "Nb": "6 Te at 2.83 Å [NbTe₆ octahedron, angles 83 to 97°]", "Te1": "2 Nb at 2.83 Å and 1 Zr at 2.88 Å", "Te2": "1 Nb at 2.83 Å and 2 Zr at 2.88 Å"}, "shortest_distances_of_other_pairs_Å": {"Zr–Zr": 3.83, "Nb–Nb": 3.83, "Zr–Nb": 3.83}, "lowest_mixture_of_other_formulas": [{"formula": "NbTe2", "space_group": "C2/m", "share_of_atoms": 0.5, "formation_energy_eV_per_atom": -0.547, "structure_is_from": "the Materials Project"}, {"formula": "ZrTe2", "space_group": "P-3m1", "share_of_atoms": 0.5, "formation_energy_eV_per_atom": -1.057, "structure_is_from": "the Materials Project"}], "energy_above_that_mixture_meV_per_atom": 47}, "notes_on_the_results": {"notes": ["Through its 6 Te, Zr shares edges with 2 Zr and 4 Nb. Through its 6 Te, Nb shares edges with 4 Zr and 2 Nb.", "The strongest bonds, judged by their lengths, form layers, and the shortest contact between those is Te–Te at 3.85 Å.", "No lower state came from starting with parallel or opposed spins. The first, coarse run had moments, which died in the relaxation."]}, "run_times": {"relaxation_and_ground_state": ["r²SCAN+rVV10 single point, 8 runs: from 6 s (6 atoms, 240 k-points, light settings) to 77 s (12 atoms, 96 k-points, spin-polarised, light settings) on 4 vCPUs (Intel Xeon), summing to 2.6 min.", "r²SCAN+rVV10 single point (12 atoms, 96 k-points, spin-polarised, light settings): 4 s on one H100 GPU.", "r²SCAN+rVV10 single point, 2 runs (12 atoms, 120 k-points, spin-polarised, light settings): 12 to 28 s each on 16 vCPUs (AMD EPYC).", "r²SCAN+rVV10 relaxation, 2 runs (6 atoms, 240 k-points, spin-polarised): 1.7 min (9 steps) and 2.2 min (8 steps) on 4 vCPUs (Intel Xeon).", "r²SCAN+rVV10 relaxation (6 atoms, 512 k-points, 6 steps): 27 s on 16 vCPUs (Intel Xeon).", "r²SCAN+rVV10 single point with band energies (6 atoms, 240 k-points, bands at 372 k-points): 19 s on 4 vCPUs (Intel Xeon 6975P-C).", "r²SCAN+rVV10 single point with density of states (6 atoms, 135 k-points, 1,080-point k-mesh for the density of states): 11 s on 4 vCPUs (Intel Xeon 6975P-C).", "r²SCAN+rVV10+SOC single point with density of states (6 atoms, 135 k-points, 1,080-point k-mesh for the density of states): 36 s on 16 vCPUs (AMD EPYC).", "Together these used 56 vCPU-minutes and 4 s of an H100."]}}